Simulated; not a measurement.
{"formula": "MgRh4Zn2Si", "space_group": "P4/mmm", "property": "electron–phonon coupling and superconductivity", "method": {"name": "Harmonic phonons and their coupling to the electrons by linear response in r²SCAN, without spin–orbit coupling, and then the isotropic Eliashberg equations, with an assumed μ* of 0.13, the conventional value (arXiv:cond-mat/9604124), which we take at the phonons' root mean square energy", "program": "dft", "known_error": "In our tests on 39 superconductors it gave 0.3 to 5.5 times the measured transition temperature, and typically 1.3 times, on 20 its λ was typically 1.5 times the value inferred from experiment, and a few metals that hardly superconduct, or don't, got transitions of up to 12 K."}, "notes": ["The mesh of phonons stands for a supercell 12 Å wide. The electrons' smearing of 0.4 eV, with which the phonons were calculated, can hide a weak charge-density wave. For the sums over the Fermi surface, the phonons and their coupling were interpolated onto a much denser mesh.", "A transition temperature of zero means that none was found down to 0.1 K."], "caution": "Some of these results are doubtful; see the notes after them.", "structure": {"cell": {"a": 4.199, "c": 6.038}, "sites": [["Mg", "1a", 0, 0, 0], ["Rh", "4i", 0, 0.5, 0.2656], ["Zn", "1b", 0, 0, 0.5], ["Zn", "1c", 0.5, 0.5, 0], ["Si", "1d", 0.5, 0.5, 0.5]], "relaxed_in": "r²SCAN", "starting_structure": "a calculated one from the Open Quantum Materials Database"}, "values": {"electron_phonon_coupling_lambda": 0.13, "lambda_by_the_element_that_moves": {"Mg": 0.01, "Rh": 0.07, "Zn": 0.03, "Si": 0.02}, "three_lowest_branches_share_of_lambda_percent": 27, "most_strongly_coupled_share_of_the_zone_that_gives_half_of_lambda_percent": 45, "superconducting_temperature_K": 0.0, "superconducting_temperature_at_other_mu_star_K": {"0.10": 0, "0.16": 0}, "superconducting_temperature_anisotropic_K": 0.0, "sommerfeld_coefficient_with_phonon_enhancement_mJ_per_K2_per_mol_of_formula_units": 5.9, "states_of_both_spins_at_fermi_level_per_eV_per_atom": 0.28, "plasma_energy_eV": 5.7, "root_mean_square_fermi_speed_1e6_m_per_s": 0.78, "coupling_weighted_logarithmic_mean_phonon_energy_meV": 19, "coupling_weighted_root_mean_square_phonon_energy_meV": 23, "lambda_times_mean_square_phonon_energy_meV2": 65, "phonon_energy_below_which_half_of_lambda_lies_meV": 18, "highest_phonon_energy_meV": 42}, "ground_state": {"method": "r²SCAN", "program": "dft", "energy_above_hull_meV_per_atom": 6, "magnetic_order": "none"}, "notes_on_the_results": {"notes": ["With an eighth of the points on the mesh for the Fermi surface, λ comes out within 1%. The full mesh's density of states is within 3% of the converged one. The phonons' own mesh wasn't refined. At q = (0.5, 0, 0), q = (0.5, 0, 0.5), q = (0.5, 0.5, 0) and q = (0.5, 0.5, 0.5) in the reciprocal axes of the cell that is given, where a distortion would double the primitive cell, the phonons are merely interpolated, so an instability there could be missed."]}, "run_times": {"this_property": ["r²SCAN single point, 2 runs (8 atoms): 6 s (96 k-points) and 10 s (810 k-points) on 4 vCPUs (Intel Xeon).", "r²SCAN relaxation (8 atoms, 384 k-points, 5 steps): 11 s on 4 vCPUs (Intel Xeon).", "r²SCAN DFPT electron–phonon coupling with its ground state, Boltzmann resistivity and Eliashberg equations (8 atoms, 486 k-points, 18-point q-mesh, 9,216-point fine k- and q-mesh): 6.0 min on 60 vCPUs (Intel Xeon).", "Together these used 6.1 vCPU-hours."]}}